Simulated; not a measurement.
{"formula": "UO3", "space_group": "P2_1", "property": "relaxed structure and ground state", "method": {"name": "vdW-DF2", "program": "VASP 6.6.1", "in_general": "The crystal is relaxed with density functional theory in VASP, a plane-wave PAW code, using vdW-DF2, a nonlocal van der Waals functional, with spin. DFT starts from a learned potential's guess (PET-MAD or PET-OMat) where that lies near the starting structure, and from the starting structure too where the guess goes far. A few collinear magnetic orders are tried wherever a moment survives, and the relaxation keeps the starting symmetry unless such an order lowers it. All this is at 0 K, for perfectly ordered crystals, without zero-point energy, spin–orbit coupling or a Hubbard U. VASP gives the energies, forces and stresses, and our own optimiser moves the atoms and the cell, with the stress corrected for the finite cutoff."}, "notes": ["Uranium has no stable isotope, so this crystal is radioactive."], "values": {"volume_Å3_per_atom": 16.65, "density_g_per_cm3": 7.13, "formation_energy_eV_per_atom": -3.373, "band_gap_eV": 1.37, "least_direct_gap_eV": 1.37, "magnetic_order": "none"}, "structure": {"cell": {"a": 4.183, "b": 14.553, "c": 10.949, "beta": 91.89}, "sites": [["U", "2a", 0.0003, 0, 0.0004], ["U", "2a", 0.057, 0.2497, 0.3166], ["U", "2a", 0.2265, 0.2498, 0.8116], ["U", "2a", 0.4506, 0.5179, 0.6925], ["U", "2a", 0.4506, 0.9815, 0.6936], ["O", "2a", 0.0057, 0.3826, 0.9298], ["O", "2a", 0.0056, 0.1172, 0.93], ["O", "2a", 0.0465, 0.4552, 0.2741], ["O", "2a", 0.0424, 0.2489, 0.1501], ["O", "2a", 0.0466, 0.0441, 0.2755], ["O", "2a", 0.1389, 0.7497, 0.2857], ["O", "2a", 0.0814, 0.2508, 0.4824], ["O", "2a", 0.4998, 0.4995, 0.4994], ["O", "2a", 0.3924, 0.383, 0.7145], ["O", "2a", 0.4458, 0.6596, 0.6747], ["O", "2a", 0.392, 0.1165, 0.7149], ["O", "2a", 0.4459, 0.8397, 0.6764], ["O", "2a", 0.4735, 0.5288, 0.8915], ["O", "2a", 0.4628, 0.7499, 0.0674], ["O", "2a", 0.4731, 0.9711, 0.8926]], "relaxed_in": "vdW-DF2", "starting_structure": "a calculated one from the Materials Project", "before_relaxation": {"space_group": "P2_1", "cell": {"a": 4.075, "b": 14.51, "c": 10.486, "beta": 97.48}, "sites": [["U", "2a", 0.0026, 0, 0.0014], ["U", "2a", 0.1602, 0.2358, 0.343], ["U", "2a", 0.2017, 0.252, 0.8015], ["U", "2a", 0.3447, 0.516, 0.6656], ["U", "2a", 0.3854, 0.9759, 0.6992], ["O", "2a", 0.0043, 0.3843, 0.9243], ["O", "2a", 0.0177, 0.1187, 0.939], ["O", "2a", 0.0927, 0.455, 0.2278], ["O", "2a", 0.0971, 0.2404, 0.1706], ["O", "2a", 0.1527, 0.0534, 0.3279], ["O", "2a", 0.1982, 0.7441, 0.2976], ["O", "2a", 0.2248, 0.2359, 0.516], ["O", "2a", 0.2964, 0.496, 0.472], ["O", "2a", 0.3094, 0.3791, 0.7009], ["O", "2a", 0.3385, 0.6628, 0.6505], ["O", "2a", 0.3519, 0.1046, 0.7177], ["O", "2a", 0.3561, 0.8448, 0.6577], ["O", "2a", 0.4229, 0.5304, 0.8604], ["O", "2a", 0.4525, 0.7546, 0.0733], ["O", "2a", 0.4613, 0.9755, 0.9102]]}}, "notes_on_the_results": {"notes": ["Relaxed UO₃: space group P2_1, which is within 0.1 Å of space group P2_1/m, 40 atoms in the primitive cell, 16.65 Å³ per atom, 7.13 g/cm³", "Neighbours: U1 and U2 have 8 O (2 at 1.81 to 1.87, 4 at 2.37 to 2.50 and 2 at 3.03 to 3.08 Å, the nearest two 179 to 180° apart). U3 has 6 O (2 at 1.82 to 1.83 and 4 at 2.33 to 2.52 Å, the nearest two 169° apart) [1 more O at 2.89 Å]. U4 and U5 have 6 O at 1.99 to 2.18 Å [UO₆ octahedron, angles 79 to 108°]. O1, O2, O9 and O11 have 2 U (1 at 1.87 to 2.00 and 1 at 2.33 to 2.52 Å) (156 to 157° apart). O3 and O5 have 4 U (2 at 2.15 to 2.16 and 2 at 3.03 to 3.08 Å, the nearest two 152° apart). O4, O6, O7 and O14 have 1 U at 1.81 to 1.83 Å. O8 has 2 U at 2.15 Å (180° apart). O10 and O12 have 3 U (1 at 2.07 and 2 at 2.46 to 2.48 Å). O13 and O15 have 3 U at 2.18 to 2.50 Å. The shortest U–U distance is 3.91 Å.", "DFT ends in this structure both from the starting structure and from a learned potential's guess.", "Formation energy: −3.373 eV per atom, from α-U (space group Cmcm) and O₂ molecules.", "Magnetism: no moments survive from a start with parallel spins.", "Band gap (vdW-DF2): 1.37 eV, direct, at Γ. The conduction bands are as low at the zone-boundary point k = (0, 0, 0.5), to within 0.01 eV. Spin–orbit coupling, which is left out, may narrow this gap, as it does those of UO₃'s forms by 0.4 to 1.0 eV (Wei et al., 2025). Here k is in the reciprocal axes of the conventional cell."]}, "run_times": {"this_calculation": ["The learned potential PET-OMat, first guess at the structure, which DFT may not use (40 atoms): 12 s on 4 vCPUs (Intel Xeon).", "VASP, vdW-DF2 single point, 2 runs (40 atoms, 8 k-points, spin-polarised, light settings): 5.0 to 6.1 min each on 32 vCPUs (AMD EPYC).", "The learned potential PET-OMat, finite-difference Hessian to precondition DFT's relaxation, 5 runs (40 atoms): 18 to 23 s each on 4 vCPUs, summing to 1.7 min.", "VASP, vdW-DF2 relaxation, 5 runs (40 atoms): from 9.7 min (6 k-points, 3 steps) to 85 min (8 k-points, 15 steps) on 32 vCPUs, summing to 3.3 h.", "VASP, vdW-DF2 single point with band energies (40 atoms, 16 k-points, bands at 54 k-points): 17 min on 32 vCPUs (AMD EPYC).", "Together these used 120 vCPU-hours."]}}